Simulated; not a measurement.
{"formula": "La2MnPt4Si3", "space_group": "P-4m2", "property": "orbital make-up of the electronic states", "method": {"name": "r²SCAN, with Löwdin's projections of the states", "program": "our DFT code", "known_error": "In our tests on 61 crystals, our DFT code and VASP agreed within 0.05 eV on a centre and 1 point on a share nine times in ten, but another choice of orbitals often changes a share by 10 to 60% of itself, and typically moves a centre by 0.1 eV, or by 0.3 for an early metal's d and 0.7 for a metal's p."}, "notes": ["Our DFT code projects the states on free atoms' orbitals, made orthogonal by Löwdin's method, and our own script averages over energy, so counts and shares are approximate.", "A shell's centre is the mean energy of the middle 80% of its filled states, over all its element's atoms, and its marks are the means around their 10% and 90% points. Its count includes its share of the bonds, so a formally empty shell has one too.", "Energies are from the Fermi level, and states are counted down to −12 eV, or −17 for La 5d and Si 3p. A shell may have gaps between its marks, so its centre is a mean and needn't be a level. Weight in a distant band can pull a mark far out, and the centre too.", "Densities of states are of both spins, and are converged to about 5%, except beside narrow peaks and in dips. Those at the Fermi level are averaged over about 0.1 eV, so beside a steep edge they take in its tail.", "The rest of the states lies in shells that aren't named, such as most elements' outer s, or in no orbital, as between the atoms. Most metals' empty p shells aren't projected on, so their neighbours' counts and shares take in part of that weight.", "The d shell of La is wide enough to take in part of the neighbours' states, so its weight in the filled states and at the Fermi level can be too high.", "The f shell of La is empty in the free atom, so its count is mixed in from other states, and its weight in the filled states and at the Fermi level depends much on the projection.", "These states are calculated without spin–orbit coupling, which would split Pt 5d.", "The remaining notes are on the crystal's structure and ground state.", "r²SCAN can give a metal moments that are too large, or that the real one lacks, and can choose the wrong order."], "values": {"filled_shells": {"La 5d": {"electrons_per_atom": 2.2, "centre_eV": -2.9, "lower_mark_eV": -7.6, "upper_mark_eV": -0.4}, "La 4f": {"electrons_per_atom": 0.2, "centre_eV": -2.4, "lower_mark_eV": -5.5, "upper_mark_eV": -0.3}, "Mn 3d": {"electrons_per_atom": 5.5, "centre_eV": -3.36, "lower_mark_eV": -5.1, "upper_mark_eV": -1.6}, "Pt 5d": {"electrons_per_atom": 8.9, "centre_eV": -4.12, "lower_mark_eV": -5.8, "upper_mark_eV": -2.1}, "Si 3p": {"electrons_per_atom": 2.9, "centre_eV": -3.82, "lower_mark_eV": -6.4, "upper_mark_eV": -0.6}}, "states_at_the_fermi_level_per_eV_per_atom": 0.44, "mean_states_per_eV_per_atom_in_ranges_from_the_fermi_level": {"−1.5 to 0 eV": 0.51, "−0.3 to 0 eV": 0.49, "0 to 0.3 eV": 0.62, "0 to 1.5 eV": 0.47}, "shares_at_the_fermi_level_percent": {"La 5d": 28, "Pt 5d": 24, "Si 3p": 22, "Mn 3d": 8, "La 4f": 3, "the rest": 15}, "states_at_the_fermi_level_per_eV_per_atom_of_its_element": {"La 5d": 0.6, "La 4f": 0.068, "Mn 3d": 0.34, "Pt 5d": 0.26, "Si 3p": 0.32}}, "structure": {"cell": {"a": 4.313, "c": 10.015}, "sites": [["La", "2g", 0, 0.5, 0.2499], ["Mn", "1a", 0, 0, 0], ["Pt", "1c", 0.5, 0.5, 0.5], ["Pt", "1d", 0, 0, 0.5], ["Pt", "2g", 0, 0.5, 0.8683], ["Si", "1b", 0.5, 0.5, 0], ["Si", "2g", 0, 0.5, 0.6257]], "relaxed_in": "r²SCAN", "starting_structure": "a calculated one from the Alexandria database"}, "ground_state": {"method": "r²SCAN", "program": "our DFT code", "energy_above_hull_meV_per_atom": 9, "magnetic_order": "antiferromagnetic"}, "notes_on_the_results": {"notes": ["Within 1.5 eV of the Fermi level the density of states, per eV and atom and averaged over about 0.1 eV, is highest (0.73) at −0.60 eV. It stays above half of that from −1.48 to +0.58 eV. Within 1.5 eV of the Fermi level it is lowest (0.19) at the upper end of that range."]}, "run_times": {"this_property": ["Our DFT code, r²SCAN single point with density of states (40 atoms, 6×6×6 k-mesh, 11×11×11 k-mesh for the density of states, spin-polarised): 28 min on 16 vCPUs (AMD EPYC)."]}}